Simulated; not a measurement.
{"formula": "KTiO(AsO4)", "space_group": "Pna2_1", "property": "the electronic and static permittivities, Born charges and optical vibrations at Γ", "method": {"name": "the dielectric response, starting from the crystal as relaxed in RPBE", "program": "our DFT code", "run_in": "RPBE", "as_run": ["Our DFT code calculated the response to a field and the vibrations at Γ by perturbation theory in RPBE, for the relaxed crystal. The k-mesh may be coarse for the vibrations. It wasn't refined further, since a small error in their forces would change the static permittivity by under 4%."], "by_quantity": ["birefringence: RPBE, of the electrons alone, at long wavelengths; in size", "refractive index: RPBE, of the electrons alone, at long wavelengths"], "in_general": "Perturbation theory gives the electronic permittivity and, except in most magnets, the Born charges. Where it can't take the ground state's functional, another stands in. Harmonic vibrations give the ions' part. Against measurements, r²SCAN's electronic permittivity was typically 5% off (HSE06's 2%), at worst 31% high or 66% low, and the top frequency 3%. Across 120 crystals, r²SCAN's static permittivity was typically 4% off below 20, and 21% above. Our DFT code gives the electrons' response and force constants. A repeat uses VASP. Our own scripts take slopes where runs give only forces or Berry phases, impose symmetry and sum rules, find the modes, and apply Gonze and Lee's formulas."}, "notes": ["Our DFT code calculated the response to a field and the vibrations at Γ by perturbation theory in RPBE, for the relaxed crystal. The k-mesh may be coarse for the vibrations. It wasn't refined further, since a small error in their forces would change the static permittivity by under 4%."], "structure": {"cell": {"a": 13.504, "b": 6.756, "c": 11.057}, "sites": [["K", "4a", 0.1073, 0.203, 0], ["K", "4a", 0.1225, 0.7807, 0.2555], ["Ti", "4a", 0.1287, 0.5063, 0.5687], ["Ti", "4a", 0.2475, 0.771, 0.8193], ["As", "4a", 0.0006, 0.3332, 0.3088], ["As", "4a", 0.1809, 0.0082, 0.558], ["O", "4a", 0.0104, 0.5354, 0.6749], ["O", "4a", 0.0133, 0.5006, 0.4215], ["O", "4a", 0.1004, 0.8202, 0.8319], ["O", "4a", 0.1044, 0.1877, 0.2871], ["O", "4a", 0.1072, 0.2078, 0.588], ["O", "4a", 0.1099, 0.8062, 0.522], ["O", "4a", 0.2187, 0.5574, 0.6773], ["O", "4a", 0.2194, 0.4517, 0.4293], ["O", "4a", 0.2417, 0.5437, 0.9346], ["O", "4a", 0.2417, 0.4657, 0.1788]], "relaxed_in": "RPBE", "starting_structure": "a measured one from the Crystallography Open Database"}, "values": {"electronic_permittivity": 3.6, "static_permittivity": 17.9, "refractive_index": 1.897, "birefringence": 0.083, "lowest_optical_vibration_at_Γ_in_cm⁻¹": 40, "highest_vibration_at_Γ_without_the_longitudinal_shift_in_cm⁻¹": 881, "highest_vibration_at_Γ_with_the_longitudinal_shift_in_cm⁻¹": 883}, "notes_on_the_results": {"notes": ["Electronic permittivity ε∞, with the ions held: 3.50 along a, 3.49 along b and 3.81 along c, with a mean of 3.60. Well below the gap and above the vibrations, the mean gives a refractive index of 1.897, and the birefringence is 0.083.", "Born charges in e, as means over directions, with their range over an element's sites: K +1.25 to +1.26, Ti +5.30 to +5.55, As +3.85 to +3.89, O −2.52 to −1.91.", "Static permittivity, with the ions free and the cell held: 16.5 along a, 15.8 along b and 21.4 along c, with a mean of 17.9. Of the 14.3 that the ions add to the mean, 1.36 comes from the vibration at 214 cm⁻¹ (kinetic energy 70% O, 17% Ti and 13% As) and 1.22 from that at 227 cm⁻¹ (61% O and 32% Ti). The lowest vibration that adds 0.1 or more is at 40 cm⁻¹ (50% O, 22% As and 21% Ti), and adds 0.18. The polar vibrations' mean frequency, weighted by what each adds and taken over inverse squares, is 131 cm⁻¹.", "Optical vibrations at Γ, without the longitudinal shift, run from 40 to 881 cm⁻¹, and number 189. The lowest one's kinetic energy is 50% O, 22% As and 21% Ti, and the highest one's 84% O. With the field that a long polar wave brings, the highest frequency in any direction is 883 cm⁻¹."]}, "run_times": {"this_calculation": ["Our DFT code, RPBE DFPT Γ-point phonons, permittivity and Born charges with their ground state (64 atoms, 8 k-points, further k-points of its own for the field's response): 14 min on 16 vCPUs (Intel Xeon)."]}}